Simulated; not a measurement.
{"series": "XPS lines: interstitial O in a stack of SiO₂ on Si₃N₄, by its depth at interface 1, Si₃N₄ under SiO₂", "what_changes": "its depth. The atom with the hole differs too, as each member says", "about": "These values are gathered from the members' own records, and the series may have further members that aren't given here. A pair of members is compared in the methods that have both. The methods disagree on it if two put it in opposite orders, each by more than any stated margin, and it's otherwise too close to tell if one is within that margin. Signs are counted likewise. A percentage is null where the mean size is within the margin. Agreement between methods doesn't show that they're right.", "quantities": [{"quantity": "the change that the defect makes in an atom's N 1s binding energy, in eV, with the defect in charge −2", "methods_and_checks": ["XPS binding energies by ΔSCF in VASP 6.6.1, with plane waves to 420 eV and PAW potentials, in the screened hybrid HSE06, the meta-GGA r²SCAN and the GGA PBEsol, each self-consistent. A binding energy is the total energy with one core electron taken from one atom, less the ground state's, with the atoms held. The valence electrons relax about the hole. The hole is spherical and has no spin, and the other core electrons are frozen, so there are no multiplets, spin–orbit splittings, satellites or widths. The structures were relaxed beforehand in our DFT code's HSE06. The runs have the one k-point (¼, ¼, ¼). The electron leaves the cell, and the hole's periodic images are removed by this study's own solution of Komsa and Pasquarello's model, with the layers' calculated optical permittivities. That leaves a lone hole at its nearest interface, with the thick layer on each side going on for ever, and with any layer of under 8.5 Å between them as it is. No layer has free carriers. The defect has the lowest form that a search found near its site, from starts that were built by rule or proposed by learned potentials. It's named as it was built, and its bonds show what it became. Only a few of the added and near atoms have a hole. Most near ones were picked for a bond to an added atom or for the largest change of their potential in our DFT code, so they aren't typical. Each charge has the spin that a search for lower electronic states found in our DFT code, and keeps it with the hole. Of the charges that stayed at the defect, those given are up to three that HSE06 has lowest as the Fermi level crosses the gap of amorphous Si₃N₄, with the one at its top, and the neutral one of a bare O vacancy. None under −4 was tried, and those over +4 only for some impurities and added protons. The defect's own images are removed by that model too, with static permittivities, and its cell is lined up with the clean stack at the far atoms. Each binding energy is calculated as a difference from the same line in a gas, and put on an absolute scale by the measured N 1s at 405.56 eV in NH₃ (as given in Huang, J. Chem. Theory Comput., 20, 7990, 2024). A shift uses no measured value. The valence edge of amorphous Si₃N₄ is its bulk's, at the layer's middle in the clean stack, in each functional's own bands, and a crystal's includes spin–orbit coupling. Its distance from this cell's last filled level is our DFT code's, with r²SCAN's for PBEsol. A measurement from the Fermi level is higher by that level's height over the edge. Against measurements, this study's HSE06 values (r²SCAN's at metals) were off on average by 0.32 eV (28.4%) in 55 shifts of atoms at interfaces or defects (with the right sign in 50 of the 51 of 0.3 eV or more), 0.33 eV (12.1%) in 16 shifts between layers (with the right sign in 16 of the 16 of 0.3 eV or more) and 0.42 eV (42% of a typical shift of 1 eV) in 38 lines counted from another element's or from a metal's Fermi level. Our marks are 25% with nine right signs in ten for each of the first two groups, and 0.5 eV for the third. By those, the first misses. Without GeO₂'s values, whose miss led us to change Ge's PAW file, the first group was 0.29 eV (26.6%) off, and the first misses. 49 more measured values have no calculated one. A measured peak's assignment to a bonding is itself often inferred, and some were measured on another shell, as Ga's and Ge's 3d. As a test of the frozen core, HSE06's shifts between gas molecules were set against all-electron ΔSCF in PySCF: N 1s was, on average over 5 shifts, 0.07 eV (2%) off. Each value is one atom's, in one small model, and atoms of one bonding differ by a few tenths of an eV in a glass. The core is frozen but for the hole."], "members": [{"member": "interstitial O, 3.2 Å into the amorphous Si₃N₄ from interface 1: N49, 2.6 Å from the defect's centre, with bonds to three Si", "note": "With the defect in charge −2, in a cell of twice the area, where it may have relaxed to another form, the potential at these atoms differs by up to 0.63 eV in our DFT code's HSE06. Going by the potential at this atom in our DFT code's HSE06, a cell of twice the area would add +0.29 eV to its line."}, {"member": "interstitial O, 2.6 Å into the amorphous Si₃N₄ from interface 1: N23, 2.5 Å from the defect's centre, with bonds to three Si", "PBEsol": -1.94}, {"member": "interstitial O, 1.1 Å into the amorphous Si₃N₄ from interface 1: N28, 5.3 Å from the defect's centre, with bonds to three Si", "note": "With the defect in charge −2, the added atom has displaced one of the stack's own, which leaves O235 as the interstitial, and the place and centre given are O235's."}]}, {"quantity": "the added atom's O 1s binding energy from the valence edge of amorphous Si₃N₄, in eV, with the defect in charge −2", "methods_and_checks": ["XPS binding energies by ΔSCF in VASP 6.6.1, with plane waves to 420 eV and PAW potentials, in the screened hybrid HSE06, the meta-GGA r²SCAN and the GGA PBEsol, each self-consistent. A binding energy is the total energy with one core electron taken from one atom, less the ground state's, with the atoms held. The valence electrons relax about the hole. The hole is spherical and has no spin, and the other core electrons are frozen, so there are no multiplets, spin–orbit splittings, satellites or widths. The structures were relaxed beforehand in our DFT code's HSE06. The runs have the one k-point (¼, ¼, ¼). The electron leaves the cell, and the hole's periodic images are removed by this study's own solution of Komsa and Pasquarello's model, with the layers' calculated optical permittivities. That leaves a lone hole at its nearest interface, with the thick layer on each side going on for ever, and with any layer of under 8.5 Å between them as it is. No layer has free carriers. The defect has the lowest form that a search found near its site, from starts that were built by rule or proposed by learned potentials. It's named as it was built, and its bonds show what it became. Only a few of the added and near atoms have a hole. Most near ones were picked for a bond to an added atom or for the largest change of their potential in our DFT code, so they aren't typical. Each charge has the spin that a search for lower electronic states found in our DFT code, and keeps it with the hole. Of the charges that stayed at the defect, those given are up to three that HSE06 has lowest as the Fermi level crosses the gap of amorphous Si₃N₄, with the one at its top, and the neutral one of a bare O vacancy. None under −4 was tried, and those over +4 only for some impurities and added protons. The defect's own images are removed by that model too, with static permittivities, and its cell is lined up with the clean stack at the far atoms. Each binding energy is calculated as a difference from the same line in a gas, and put on an absolute scale by the measured O 1s at 539.9 eV in H₂O (as given in Huang, J. Chem. Theory Comput., 20, 7990, 2024). A shift uses no measured value. The valence edge of amorphous Si₃N₄ is its bulk's, at the layer's middle in the clean stack, in each functional's own bands, and a crystal's includes spin–orbit coupling. Its distance from this cell's last filled level is our DFT code's, with r²SCAN's for PBEsol. A measurement from the Fermi level is higher by that level's height over the edge. Against measurements, this study's HSE06 values (r²SCAN's at metals) were off on average by 0.32 eV (28.4%) in 55 shifts of atoms at interfaces or defects (with the right sign in 50 of the 51 of 0.3 eV or more), 0.33 eV (12.1%) in 16 shifts between layers (with the right sign in 16 of the 16 of 0.3 eV or more) and 0.42 eV (42% of a typical shift of 1 eV) in 38 lines counted from another element's or from a metal's Fermi level. Our marks are 25% with nine right signs in ten for each of the first two groups, and 0.5 eV for the third. By those, the first misses. Without GeO₂'s values, whose miss led us to change Ge's PAW file, the first group was 0.29 eV (26.6%) off, and the first misses. 49 more measured values have no calculated one. A measured peak's assignment to a bonding is itself often inferred, and some were measured on another shell, as Ga's and Ge's 3d. Of the shifts in the first two groups, O's 12 were 0.50 eV (32.1%) off. As a test of the frozen core, HSE06's shifts between gas molecules were set against all-electron ΔSCF in PySCF: O 1s was, on average over 15 shifts, 0.02 eV (1%) off. Each value is one atom's, in one small model, and atoms of one bonding differ by a few tenths of an eV in a glass. The core is frozen but for the hole."], "members": [{"member": "interstitial O, 3.2 Å into the amorphous Si₃N₄ from interface 1: O265, added, with bonds to two Si", "note": "With the defect in charge −2, in a cell of twice the area, where it may have relaxed to another form, the potential at these atoms differs by up to 0.63 eV in our DFT code's HSE06. Going by the potential at this atom in our DFT code's HSE06, a cell of twice the area would add +0.16 eV to its line."}, {"member": "interstitial O, 2.6 Å into the amorphous Si₃N₄ from interface 1: O265, added, with bonds to two Si", "HSE06": 528.22, "r²SCAN": 528.92, "PBEsol": 529.28}, {"member": "interstitial O, 1.1 Å into the amorphous Si₃N₄ from interface 1: O265, added, and now on one of the stack's own sites, with bonds to two Si", "note": "With the defect in charge −2, the added atom has displaced one of the stack's own, which leaves O235 as the interstitial, and the place and centre given are O235's."}]}, {"quantity": "the change that the defect makes in an atom's Si 2p binding energy, in eV, with the defect in charge −2", "methods_and_checks": ["XPS binding energies by ΔSCF in VASP 6.6.1, with plane waves to 420 eV and PAW potentials, in the screened hybrid HSE06, the meta-GGA r²SCAN and the GGA PBEsol, each self-consistent. A binding energy is the total energy with one core electron taken from one atom, less the ground state's, with the atoms held. The valence electrons relax about the hole. The hole is spherical and has no spin, and the other core electrons are frozen, so there are no multiplets, spin–orbit splittings, satellites or widths. The structures were relaxed beforehand in our DFT code's HSE06. The runs have the one k-point (¼, ¼, ¼). The electron leaves the cell, and the hole's periodic images are removed by this study's own solution of Komsa and Pasquarello's model, with the layers' calculated optical permittivities. That leaves a lone hole at its nearest interface, with the thick layer on each side going on for ever, and with any layer of under 8.5 Å between them as it is. No layer has free carriers. The defect has the lowest form that a search found near its site, from starts that were built by rule or proposed by learned potentials. It's named as it was built, and its bonds show what it became. Only a few of the added and near atoms have a hole. Most near ones were picked for a bond to an added atom or for the largest change of their potential in our DFT code, so they aren't typical. Each charge has the spin that a search for lower electronic states found in our DFT code, and keeps it with the hole. Of the charges that stayed at the defect, those given are up to three that HSE06 has lowest as the Fermi level crosses the gap of amorphous Si₃N₄, with the one at its top, and the neutral one of a bare O vacancy. None under −4 was tried, and those over +4 only for some impurities and added protons. The defect's own images are removed by that model too, with static permittivities, and its cell is lined up with the clean stack at the far atoms. Each binding energy is calculated as a difference from the same line in a gas, and put on an absolute scale by the measured Si 2p at 107.3 eV in SiH₄ (as given in Ozaki, arXiv:1607.05544, 2016). A shift uses no measured value. The valence edge of amorphous Si₃N₄ is its bulk's, at the layer's middle in the clean stack, in each functional's own bands, and a crystal's includes spin–orbit coupling. Its distance from this cell's last filled level is our DFT code's, with r²SCAN's for PBEsol. A measurement from the Fermi level is higher by that level's height over the edge. Against measurements, this study's HSE06 values (r²SCAN's at metals) were off on average by 0.32 eV (28.4%) in 55 shifts of atoms at interfaces or defects (with the right sign in 50 of the 51 of 0.3 eV or more), 0.33 eV (12.1%) in 16 shifts between layers (with the right sign in 16 of the 16 of 0.3 eV or more) and 0.42 eV (42% of a typical shift of 1 eV) in 38 lines counted from another element's or from a metal's Fermi level. Our marks are 25% with nine right signs in ten for each of the first two groups, and 0.5 eV for the third. By those, the first misses. Without GeO₂'s values, whose miss led us to change Ge's PAW file, the first group was 0.29 eV (26.6%) off, and the first misses. 49 more measured values have no calculated one. A measured peak's assignment to a bonding is itself often inferred, and some were measured on another shell, as Ga's and Ge's 3d. Of the shifts in the first two groups, Si's 36 were 0.20 eV (10.8%) off. As a test of the frozen core, HSE06's shifts between gas molecules were set against all-electron ΔSCF in PySCF: Si 2p was, on average over 5 shifts, 0.26 eV (12%) too large. Each value is one atom's, in one small model, and atoms of one bonding differ by a few tenths of an eV in a glass. The core is frozen but for the hole."], "members": [{"member": "interstitial O, 3.2 Å into the amorphous Si₃N₄ from interface 1: Si127, 2.8 Å from the defect's centre, with bonds to four N", "note": "With the defect in charge −2, in a cell of twice the area, where it may have relaxed to another form, the potential at these atoms differs by up to 0.63 eV in our DFT code's HSE06. Going by the potential at this atom in our DFT code's HSE06, a cell of twice the area would add +0.63 eV to its line."}, {"member": "interstitial O, 2.6 Å into the amorphous Si₃N₄ from interface 1: Si127, bonded to the added O, with bonds to four N and one O", "HSE06": -0.96, "r²SCAN": -0.94, "PBEsol": -0.91}, {"member": "interstitial O, 2.6 Å into the amorphous Si₃N₄ from interface 1: Si188, bonded to the added O, with bonds to three N and one O", "HSE06": -1.5, "r²SCAN": -1.42, "PBEsol": -1.34}, {"member": "interstitial O, 1.1 Å into the amorphous Si₃N₄ from interface 1: Si122, bonded to the added O, with bonds to four O and one N", "note": "With the defect in charge −2, the added atom has displaced one of the stack's own, which leaves O235 as the interstitial, and the place and centre given are O235's."}]}, {"quantity": "the change that the defect makes in an atom's Si 2p binding energy, in eV, with the defect in charge +1", "methods_and_checks": ["XPS binding energies by ΔSCF in VASP 6.6.1, with plane waves to 420 eV and PAW potentials, in the screened hybrid HSE06, the meta-GGA r²SCAN and the GGA PBEsol, each self-consistent. A binding energy is the total energy with one core electron taken from one atom, less the ground state's, with the atoms held. The valence electrons relax about the hole. The hole is spherical and has no spin, and the other core electrons are frozen, so there are no multiplets, spin–orbit splittings, satellites or widths. The structures were relaxed beforehand in our DFT code's HSE06. The runs have the one k-point (¼, ¼, ¼). The electron leaves the cell, and the hole's periodic images are removed by this study's own solution of Komsa and Pasquarello's model, with the layers' calculated optical permittivities. That leaves a lone hole at its nearest interface, with the thick layer on each side going on for ever, and with any layer of under 8.5 Å between them as it is. No layer has free carriers. The defect has the lowest form that a search found near its site, from starts that were built by rule or proposed by learned potentials. It's named as it was built, and its bonds show what it became. Only a few of the added and near atoms have a hole. Most near ones were picked for a bond to an added atom or for the largest change of their potential in our DFT code, so they aren't typical. Each charge has the spin that a search for lower electronic states found in our DFT code, and keeps it with the hole. Of the charges that stayed at the defect, those given are up to three that HSE06 has lowest as the Fermi level crosses the gap of amorphous Si₃N₄, with the one at its top, and the neutral one of a bare O vacancy. None under −4 was tried, and those over +4 only for some impurities and added protons. The defect's own images are removed by that model too, with static permittivities, and its cell is lined up with the clean stack at the far atoms. Each binding energy is calculated as a difference from the same line in a gas, and put on an absolute scale by the measured Si 2p at 107.3 eV in SiH₄ (as given in Ozaki, arXiv:1607.05544, 2016). A shift uses no measured value. The valence edge of amorphous Si₃N₄ is its bulk's, at the layer's middle in the clean stack, in each functional's own bands, and a crystal's includes spin–orbit coupling. Its distance from this cell's last filled level is our DFT code's, with r²SCAN's for PBEsol. A measurement from the Fermi level is higher by that level's height over the edge. Against measurements, this study's HSE06 values (r²SCAN's at metals) were off on average by 0.32 eV (28.4%) in 55 shifts of atoms at interfaces or defects (with the right sign in 50 of the 51 of 0.3 eV or more), 0.33 eV (12.1%) in 16 shifts between layers (with the right sign in 16 of the 16 of 0.3 eV or more) and 0.42 eV (42% of a typical shift of 1 eV) in 38 lines counted from another element's or from a metal's Fermi level. Our marks are 25% with nine right signs in ten for each of the first two groups, and 0.5 eV for the third. By those, the first misses. Without GeO₂'s values, whose miss led us to change Ge's PAW file, the first group was 0.29 eV (26.6%) off, and the first misses. 49 more measured values have no calculated one. A measured peak's assignment to a bonding is itself often inferred, and some were measured on another shell, as Ga's and Ge's 3d. Of the shifts in the first two groups, Si's 36 were 0.20 eV (10.8%) off. As a test of the frozen core, HSE06's shifts between gas molecules were set against all-electron ΔSCF in PySCF: Si 2p was, on average over 5 shifts, 0.26 eV (12%) too large. Each value is one atom's, in one small model, and atoms of one bonding differ by a few tenths of an eV in a glass. The core is frozen but for the hole."], "members": [{"member": "interstitial O, 2.9 Å into the amorphous Si₃N₄ from interface 1: Si127, bonded to the added O, with bonds to three N and one O", "note": "With the defect in charge +1, N49 lies 1.5 Å from its own site in the clean stack.", "HSE06": 0.88, "r²SCAN": 0.85}, {"member": "interstitial O, 0.6 Å into the amorphous Si₃N₄ from interface 1: Si122, 4.2 Å from the defect's centre, with bonds to three O and one N", "HSE06": 0.32}]}, {"quantity": "the change that the defect makes in an atom's N 1s binding energy, in eV, with the defect in charge 0", "methods_and_checks": ["XPS binding energies by ΔSCF in VASP 6.6.1, with plane waves to 420 eV and PAW potentials, in the screened hybrid HSE06, the meta-GGA r²SCAN and the GGA PBEsol, each self-consistent. A binding energy is the total energy with one core electron taken from one atom, less the ground state's, with the atoms held. The valence electrons relax about the hole. The hole is spherical and has no spin, and the other core electrons are frozen, so there are no multiplets, spin–orbit splittings, satellites or widths. The structures were relaxed beforehand in our DFT code's HSE06. The runs have the one k-point (¼, ¼, ¼). The electron leaves the cell, and the hole's periodic images are removed by this study's own solution of Komsa and Pasquarello's model, with the layers' calculated optical permittivities. That leaves a lone hole at its nearest interface, with the thick layer on each side going on for ever, and with any layer of under 8.5 Å between them as it is. No layer has free carriers. The defect has the lowest form that a search found near its site, from starts that were built by rule or proposed by learned potentials. It's named as it was built, and its bonds show what it became. Only a few of the added and near atoms have a hole. Most near ones were picked for a bond to an added atom or for the largest change of their potential in our DFT code, so they aren't typical. Each charge has the spin that a search for lower electronic states found in our DFT code, and keeps it with the hole. Of the charges that stayed at the defect, those given are up to three that HSE06 has lowest as the Fermi level crosses the gap of amorphous Si₃N₄, with the one at its top, and the neutral one of a bare O vacancy. None under −4 was tried, and those over +4 only for some impurities and added protons. The defect's own images are removed by that model too, with static permittivities, and its cell is lined up with the clean stack at the far atoms. Each binding energy is calculated as a difference from the same line in a gas, and put on an absolute scale by the measured N 1s at 405.56 eV in NH₃ (as given in Huang, J. Chem. Theory Comput., 20, 7990, 2024). A shift uses no measured value. The valence edge of amorphous Si₃N₄ is its bulk's, at the layer's middle in the clean stack, in each functional's own bands, and a crystal's includes spin–orbit coupling. Its distance from this cell's last filled level is our DFT code's, with r²SCAN's for PBEsol. A measurement from the Fermi level is higher by that level's height over the edge. Against measurements, this study's HSE06 values (r²SCAN's at metals) were off on average by 0.32 eV (28.4%) in 55 shifts of atoms at interfaces or defects (with the right sign in 50 of the 51 of 0.3 eV or more), 0.33 eV (12.1%) in 16 shifts between layers (with the right sign in 16 of the 16 of 0.3 eV or more) and 0.42 eV (42% of a typical shift of 1 eV) in 38 lines counted from another element's or from a metal's Fermi level. Our marks are 25% with nine right signs in ten for each of the first two groups, and 0.5 eV for the third. By those, the first misses. Without GeO₂'s values, whose miss led us to change Ge's PAW file, the first group was 0.29 eV (26.6%) off, and the first misses. 49 more measured values have no calculated one. A measured peak's assignment to a bonding is itself often inferred, and some were measured on another shell, as Ga's and Ge's 3d. As a test of the frozen core, HSE06's shifts between gas molecules were set against all-electron ΔSCF in PySCF: N 1s was, on average over 5 shifts, 0.07 eV (2%) off. Each value is one atom's, in one small model, and atoms of one bonding differ by a few tenths of an eV in a glass. The core is frozen but for the hole."], "members": [{"member": "interstitial O, 2.9 Å into the amorphous Si₃N₄ from interface 1: N49, 2.6 Å from the defect's centre, with bonds to two Si and one N", "note": "With the defect in charge 0, N49 lies 1.5 Å from its own site in the clean stack.", "HSE06": 1.28, "r²SCAN": 1.27, "PBEsol": 1.29}, {"member": "interstitial O, 2.4 Å into the amorphous Si₃N₄ from interface 1: N23, 2.6 Å from the defect's centre, with bonds to two Si and one N", "note": "With the defect in charge 0, N23 lies 1.4 Å from its own site in the clean stack.", "HSE06": 0.86, "r²SCAN": 0.85, "PBEsol": 0.86}, {"member": "interstitial O, 0.5 Å into the amorphous Si₃N₄ from interface 1: N28, 3.5 Å from the defect's centre, with bonds to two Si and one N"}]}, {"quantity": "the added atom's O 1s binding energy from the valence edge of amorphous Si₃N₄, in eV, with the defect in charge 0", "methods_and_checks": ["XPS binding energies by ΔSCF in VASP 6.6.1, with plane waves to 420 eV and PAW potentials, in the screened hybrid HSE06, the meta-GGA r²SCAN and the GGA PBEsol, each self-consistent. A binding energy is the total energy with one core electron taken from one atom, less the ground state's, with the atoms held. The valence electrons relax about the hole. The hole is spherical and has no spin, and the other core electrons are frozen, so there are no multiplets, spin–orbit splittings, satellites or widths. The structures were relaxed beforehand in our DFT code's HSE06. The runs have the one k-point (¼, ¼, ¼). The electron leaves the cell, and the hole's periodic images are removed by this study's own solution of Komsa and Pasquarello's model, with the layers' calculated optical permittivities. That leaves a lone hole at its nearest interface, with the thick layer on each side going on for ever, and with any layer of under 8.5 Å between them as it is. No layer has free carriers. The defect has the lowest form that a search found near its site, from starts that were built by rule or proposed by learned potentials. It's named as it was built, and its bonds show what it became. Only a few of the added and near atoms have a hole. Most near ones were picked for a bond to an added atom or for the largest change of their potential in our DFT code, so they aren't typical. Each charge has the spin that a search for lower electronic states found in our DFT code, and keeps it with the hole. Of the charges that stayed at the defect, those given are up to three that HSE06 has lowest as the Fermi level crosses the gap of amorphous Si₃N₄, with the one at its top, and the neutral one of a bare O vacancy. None under −4 was tried, and those over +4 only for some impurities and added protons. The defect's own images are removed by that model too, with static permittivities, and its cell is lined up with the clean stack at the far atoms. Each binding energy is calculated as a difference from the same line in a gas, and put on an absolute scale by the measured O 1s at 539.9 eV in H₂O (as given in Huang, J. Chem. Theory Comput., 20, 7990, 2024). A shift uses no measured value. The valence edge of amorphous Si₃N₄ is its bulk's, at the layer's middle in the clean stack, in each functional's own bands, and a crystal's includes spin–orbit coupling. Its distance from this cell's last filled level is our DFT code's, with r²SCAN's for PBEsol. A measurement from the Fermi level is higher by that level's height over the edge. Against measurements, this study's HSE06 values (r²SCAN's at metals) were off on average by 0.32 eV (28.4%) in 55 shifts of atoms at interfaces or defects (with the right sign in 50 of the 51 of 0.3 eV or more), 0.33 eV (12.1%) in 16 shifts between layers (with the right sign in 16 of the 16 of 0.3 eV or more) and 0.42 eV (42% of a typical shift of 1 eV) in 38 lines counted from another element's or from a metal's Fermi level. Our marks are 25% with nine right signs in ten for each of the first two groups, and 0.5 eV for the third. By those, the first misses. Without GeO₂'s values, whose miss led us to change Ge's PAW file, the first group was 0.29 eV (26.6%) off, and the first misses. 49 more measured values have no calculated one. A measured peak's assignment to a bonding is itself often inferred, and some were measured on another shell, as Ga's and Ge's 3d. Of the shifts in the first two groups, O's 12 were 0.50 eV (32.1%) off. As a test of the frozen core, HSE06's shifts between gas molecules were set against all-electron ΔSCF in PySCF: O 1s was, on average over 15 shifts, 0.02 eV (1%) off. Each value is one atom's, in one small model, and atoms of one bonding differ by a few tenths of an eV in a glass. The core is frozen but for the hole."], "members": [{"member": "interstitial O, 2.9 Å into the amorphous Si₃N₄ from interface 1: O265, added, with bonds to two Si", "note": "With the defect in charge 0, N49 lies 1.5 Å from its own site in the clean stack.", "HSE06": 530.33, "r²SCAN": 530.99, "PBEsol": 531.24}, {"member": "interstitial O, 2.4 Å into the amorphous Si₃N₄ from interface 1: O265, added, with bonds to two Si", "note": "With the defect in charge 0, N23 lies 1.4 Å from its own site in the clean stack.", "HSE06": 530.24, "r²SCAN": 530.93, "PBEsol": 531.16}, {"member": "interstitial O, 0.5 Å into the amorphous Si₃N₄ from interface 1: O265, added, with bonds to two Si"}]}, {"quantity": "the change that the defect makes in an atom's Si 2p binding energy, in eV, with the defect in charge 0", "methods_and_checks": ["XPS binding energies by ΔSCF in VASP 6.6.1, with plane waves to 420 eV and PAW potentials, in the screened hybrid HSE06, the meta-GGA r²SCAN and the GGA PBEsol, each self-consistent. A binding energy is the total energy with one core electron taken from one atom, less the ground state's, with the atoms held. The valence electrons relax about the hole. The hole is spherical and has no spin, and the other core electrons are frozen, so there are no multiplets, spin–orbit splittings, satellites or widths. The structures were relaxed beforehand in our DFT code's HSE06. The runs have the one k-point (¼, ¼, ¼). The electron leaves the cell, and the hole's periodic images are removed by this study's own solution of Komsa and Pasquarello's model, with the layers' calculated optical permittivities. That leaves a lone hole at its nearest interface, with the thick layer on each side going on for ever, and with any layer of under 8.5 Å between them as it is. No layer has free carriers. The defect has the lowest form that a search found near its site, from starts that were built by rule or proposed by learned potentials. It's named as it was built, and its bonds show what it became. Only a few of the added and near atoms have a hole. Most near ones were picked for a bond to an added atom or for the largest change of their potential in our DFT code, so they aren't typical. Each charge has the spin that a search for lower electronic states found in our DFT code, and keeps it with the hole. Of the charges that stayed at the defect, those given are up to three that HSE06 has lowest as the Fermi level crosses the gap of amorphous Si₃N₄, with the one at its top, and the neutral one of a bare O vacancy. None under −4 was tried, and those over +4 only for some impurities and added protons. The defect's own images are removed by that model too, with static permittivities, and its cell is lined up with the clean stack at the far atoms. Each binding energy is calculated as a difference from the same line in a gas, and put on an absolute scale by the measured Si 2p at 107.3 eV in SiH₄ (as given in Ozaki, arXiv:1607.05544, 2016). A shift uses no measured value. The valence edge of amorphous Si₃N₄ is its bulk's, at the layer's middle in the clean stack, in each functional's own bands, and a crystal's includes spin–orbit coupling. Its distance from this cell's last filled level is our DFT code's, with r²SCAN's for PBEsol. A measurement from the Fermi level is higher by that level's height over the edge. Against measurements, this study's HSE06 values (r²SCAN's at metals) were off on average by 0.32 eV (28.4%) in 55 shifts of atoms at interfaces or defects (with the right sign in 50 of the 51 of 0.3 eV or more), 0.33 eV (12.1%) in 16 shifts between layers (with the right sign in 16 of the 16 of 0.3 eV or more) and 0.42 eV (42% of a typical shift of 1 eV) in 38 lines counted from another element's or from a metal's Fermi level. Our marks are 25% with nine right signs in ten for each of the first two groups, and 0.5 eV for the third. By those, the first misses. Without GeO₂'s values, whose miss led us to change Ge's PAW file, the first group was 0.29 eV (26.6%) off, and the first misses. 49 more measured values have no calculated one. A measured peak's assignment to a bonding is itself often inferred, and some were measured on another shell, as Ga's and Ge's 3d. Of the shifts in the first two groups, Si's 36 were 0.20 eV (10.8%) off. As a test of the frozen core, HSE06's shifts between gas molecules were set against all-electron ΔSCF in PySCF: Si 2p was, on average over 5 shifts, 0.26 eV (12%) too large. Each value is one atom's, in one small model, and atoms of one bonding differ by a few tenths of an eV in a glass. The core is frozen but for the hole."], "members": [{"member": "interstitial O, 2.9 Å into the amorphous Si₃N₄ from interface 1: Si127, bonded to the added O, with bonds to three N and one O", "note": "With the defect in charge 0, N49 lies 1.5 Å from its own site in the clean stack.", "HSE06": 0.34, "r²SCAN": 0.35, "PBEsol": 0.31}, {"member": "interstitial O, 2.4 Å into the amorphous Si₃N₄ from interface 1: Si127, bonded to the added O, with bonds to three N and one O", "note": "With the defect in charge 0, N23 lies 1.4 Å from its own site in the clean stack.", "HSE06": 0.27, "r²SCAN": 0.28, "PBEsol": 0.24}, {"member": "interstitial O, 2.4 Å into the amorphous Si₃N₄ from interface 1: Si188, bonded to the added O, with bonds to three N and one O", "note": "With the defect in charge 0, N23 lies 1.4 Å from its own site in the clean stack.", "HSE06": -0.49, "r²SCAN": -0.41, "PBEsol": -0.39}, {"member": "interstitial O, 0.5 Å into the amorphous Si₃N₄ from interface 1: Si122, 4.2 Å from the defect's centre, with bonds to three O and one N", "HSE06": -0.02, "r²SCAN": -0.02, "PBEsol": -0.02}], "agreement": {"margin": 0.1, "all methods": {"on_each_member's_sign": {"agree": 3, "disagree": 0, "too_close_to_tell": 1}, "on_each_pair's_order": {"agree": 5, "disagree": 0, "too_close_to_tell": 1}}, "r²SCAN against HSE06": {"on_each_member's_sign": {"agree": 3, "disagree": 0, "too_close_to_tell": 1}, "on_each_pair's_order": {"agree": 5, "disagree": 0, "too_close_to_tell": 1}, "mean_difference": 0.025, "mean_absolute_difference_as_percent_of_the_mean_size": 8.9, "mean_absolute_difference_in_changes_between_members_as_percent_of_their_mean_size": 8.6}, "PBEsol against HSE06": {"on_each_member's_sign": {"agree": 3, "disagree": 0, "too_close_to_tell": 1}, "on_each_pair's_order": {"agree": 5, "disagree": 0, "too_close_to_tell": 1}, "mean_difference": 0.01, "mean_absolute_difference_as_percent_of_the_mean_size": 14.3, "mean_absolute_difference_in_changes_between_members_as_percent_of_their_mean_size": 15.1}}}]}